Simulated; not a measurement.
{"reaction": "ZrCp2Me2 + NH3 → ZrCp2Me(NH2) + CH4", "what": "Exchange of Me in bis(cyclopentadienyl)dimethylzirconium with NH3, in the gas", "ligands": {"Cp": "cyclopentadienyl", "Me": "methyl", "NH2": "amido"}, "about": "Each species is calculated as one uncharged molecule in vacuum, in its lowest form found, whatever its form in a real solid, liquid or vapour. Molecules are chosen to fill series, and some have never been made.", "series": ["Exchange of Me in MCp2Me2 with NH3, in the gas", "Exchange of Me in ZrCp2Me2 with a co-reactant, in the gas"], "method": {"program": "The DFT code, in Gaussian basis sets, with all electrons and scalar relativity (X2C).", "structures": "Shapes, conformers and spins were searched with the learned potential OrbMol-v2. The lowest few of each spin were then relaxed in PBE0-D3(BJ), which also gave the harmonic vibrations. That used x2c-TZVPPall on C and H, and the energies' basis on other atoms.", "energies": "Single points on those structures, each with a search for lower electronic states, in x2c-TZVPPall (quadruple zeta from K on) with added diffuse functions, and with no counterpoise correction. Open shells are unrestricted, and so is a singlet where that lowers it. Each species has the spin that is lowest in ωB97M-V, which is the main method. ωB97M(2) is a double hybrid.", "CCSD(T)": "On restricted Hartree–Fock orbitals, in x2c-TZVPPall, plus MP2's change on going to x2c-QZVPPall with added diffuse functions. Hf to Hg instead have cc-pwCVTZ-PP and cc-pwCVQZ-PP, with core potentials. The valence is correlated, with any shells just under it, and the rest is frozen. It isn't extrapolated to a complete basis.", "thermal_terms": "An ideal gas at 1 bar, of rigid rotors with PBE0-D3(BJ)'s unscaled harmonic vibrations. The entropy of modes under about 100 cm⁻¹ is damped by Grimme's formula. Only one conformer counts, so entropies and free energies of floppy molecules are rough. All the methods share these terms, and the spin–orbit shift.", "charges_and_bond_orders": "Intrinsic charges and spin populations come from the DFT code's own form of intrinsic atomic orbitals, and bond orders are Wiberg–Mayer indices in similar orbitals.", "spin_orbit_coupling": "Its shift is that of self-consistent two-component PBE0, in a triple-zeta basis with spin–orbit core potentials on heavy atoms. A light degenerate radical has its first-order lowering instead, and a free F, Cl or Br atom has its hydride's shift plus that lowering (an atom's from the DFT code's built-in PBE atom)."}, "check_against_measurements": "This reaction counts as unchecked, as the check had too few cases like it. On 30 measured exchange enthalpies (nearly all the mean, per ligand, of replacing all of a centre's halides, methyls or hydrides with HF or water), ωB97M-V is off by a mean of 5 kJ/mol (11%), and passes the marks that were set beforehand.", "check_of_the_search": "Of 139 random reactions that were searched again, with 2.5 times the effort and other random starts, 0 of 263 species and 2 of 32 saddles came out over 4 kJ/mol lower. The largest fall in a barrier was 41 kJ/mol (13%). The reaction enthalpies moved by a mean of 0.1 kJ/mol (0.04%). That leaves out 1 whose repeat hadn't ended.", "products_less_reactants": {"enthalpy_at_298_K_kJ_per_mol": {"ωB97M-V": -105.5, "PBE0-D3(BJ)": -103.9, "r²SCAN-D4": -110.5, "ωB97M(2)": -109.5, "CCSD(T)": -108.8}, "agreement": "The 5 values agree on its sign. They span 7 kJ/mol, or 6% of ωB97M-V's.", "its_parts_kJ_per_mol": {"ωB97M-V electronic energy": -107.3, "spin–orbit shift": 0.0, "PBE0-D3(BJ) zero-point energy": 3.5, "heating to 298 K": -1.7}, "PBE0-D3(BJ)_entropy_at_298_K_J_per_mol_K": -20, "ωB97M-V_Gibbs_energy_at_1_bar_kJ_per_mol": {"298 K": -100, "500 K": -96, "700 K": -92}, "D3(BJ)_dispersion's_part_of_PBE0's_value_kJ_per_mol": 2.1}, "barrier": {"path": "One step, in the reactant's spin, in which one molecule of the co-reactant binds to the centre, and passes a hydrogen to the leaving ligand's donor atom. No other mechanism was searched, and one may be faster. Any complex of the two reactants isn't calculated here. Where a Lewis acid meets a base such as NH3 or H2O, the barrier from their complex can be higher by 100 kJ/mol or more.", "search": "It's the lowest found in 32 tries with the learned potential OrbMol-v2, refined in PBE0-D3(BJ). Only the potential's own saddle, which lies close by, was followed downhill to both sides.", "check_against_measurements": "This kind of step is unchecked, as the check had no such case. A check on 9 measured activation energies (of β-hydride elimination from alkyls of B, Al and Ga, and of the decay of SiH4, Si2H6 and GeH4) missed its marks, as only 5 gave a saddle in PBE0. With ωB97M-V added for such saddles, 9 of the same cases give one, and ωB97M-V is off by a mean of 10 kJ/mol (6.3%), and most on Si2H6, whose saddle lies under its products. Its changes between like molecules are 83% off, and too few are clear for a verdict.", "from_the_separate_reactants_to_the_saddle_without_tunnelling": {"enthalpy_at_298_K_kJ_per_mol": {"ωB97M-V": 71.1, "PBE0-D3(BJ)": 61.9, "r²SCAN-D4": 58.3, "ωB97M(2)": 70.0, "CCSD(T)": 68.4}, "agreement": "The 5 values agree on its sign. They span 13 kJ/mol, or 18% of ωB97M-V's.", "its_parts_kJ_per_mol": {"ωB97M-V electronic energy": 76.0, "spin–orbit shift": 0.0, "PBE0-D3(BJ) zero-point energy": 0.8, "heating to 298 K": -5.8}, "PBE0-D3(BJ)_entropy_at_298_K_J_per_mol_K": -164, "ωB97M-V_Gibbs_energy_at_1_bar_kJ_per_mol": {"298 K": 120, "500 K": 153, "700 K": 186}, "D3(BJ)_dispersion's_part_of_PBE0's_value_kJ_per_mol": -16.4}, "saddle_in_PBE0-D3(BJ)": {"imaginary_wavenumber_cm⁻¹": 1314, "breaking": [{"bond": "N–H", "length_Å": 1.308, "order": 0.41}, {"bond": "Zr–C", "length_Å": 2.615, "order": 0.32}], "forming": [{"bond": "C–H", "length_Å": 1.38, "order": 0.43}, {"bond": "Zr–N", "length_Å": 2.304, "order": 0.5}], "moving_hydrogen's_intrinsic_charge_e": 0.25, "centre's_intrinsic_charge_e": 1.3, "atoms_Å": "Zr 0.000 0.000 0.000; C -1.683 -0.927 -1.689; C -0.624 -0.390 -2.436; C -0.584 1.003 -2.213; C -1.653 1.326 -1.347; C -2.321 0.135 -1.013; H -1.946 -1.970 -1.619; H 0.058 -0.958 -3.050; H 0.128 1.695 -2.634; H -1.910 2.313 -0.998; H -3.165 0.043 -0.350; C 0.523 2.404 0.632; C -0.377 1.897 1.600; C 0.298 0.912 2.345; C 1.593 0.775 1.814; C 1.733 1.714 0.764; H 0.314 3.179 -0.089; H -1.396 2.217 1.754; H -0.117 0.345 3.160; H 2.349 0.085 2.157; H 2.605 1.856 0.148; C 0.810 -2.468 0.303; H 0.938 -2.421 1.385; H 1.591 -3.141 -0.076; H -0.146 -2.942 0.086; C -1.460 -1.121 1.434; H -2.005 -1.919 0.922; H -2.205 -0.422 1.834; H -0.952 -1.576 2.287; N 1.960 -0.500 -1.104; H 1.427 -1.533 -0.503; H 2.042 -0.539 -2.107; H 2.868 -0.325 -0.705"}}, "rates": {"method": "Transition-state theory for this one path, with no tunnelling or recrossing, for a free precursor molecule in 100 Pa of the co-reactant. It's capped where the step or its reverse would outrun the collisions of hard spheres 5 Å across. Where the two bind by over about 90 kJ/mol, most of the precursor can be held as their complex, and reacts more slowly than this. It's the forward rate alone, in the high-pressure limit, so a small molecule at a reactor's pressure can be far slower, and a surface far faster. The rates aren't checked against measurements, and an error of 10 kJ/mol changes one 8-fold at 300 °C. The methods share their entropies, whose error can be tenfold too, and isn't in the spread.", "200 °C": {"log10_of_the_rate_per_s": {"ωB97M-V": -6.5, "PBE0-D3(BJ)": -5.4, "r²SCAN-D4": -5.0, "ωB97M(2)": -6.3, "CCSD(T)": -6.1}, "spread_across_methods_in_powers_of_ten": 1.4, "in_ωB97M-V": {"set_by": "the saddle", "ΔH_kJ_per_mol": 71, "log10_of_the_prefactor_of_exp(−ΔH/RT)_per_s": 1.4}}, "300 °C": {"log10_of_the_rate_per_s": {"ωB97M-V": -5.0, "PBE0-D3(BJ)": -4.2, "r²SCAN-D4": -3.8, "ωB97M(2)": -4.9, "CCSD(T)": -4.8}, "spread_across_methods_in_powers_of_ten": 1.2, "in_ωB97M-V": {"set_by": "the saddle", "ΔH_kJ_per_mol": 72, "log10_of_the_prefactor_of_exp(−ΔH/RT)_per_s": 1.6}}, "400 °C": {"log10_of_the_rate_per_s": {"ωB97M-V": -4.0, "PBE0-D3(BJ)": -3.2, "r²SCAN-D4": -3.0, "ωB97M(2)": -3.9, "CCSD(T)": -3.7}, "spread_across_methods_in_powers_of_ten": 1.0, "in_ωB97M-V": {"set_by": "the saddle", "ΔH_kJ_per_mol": 73, "log10_of_the_prefactor_of_exp(−ΔH/RT)_per_s": 1.7}}}, "species": [{"species": "ZrCp2Me2", "name": "bis(cyclopentadienyl)dimethylzirconium", "formula": "C12H16Zr", "spin": "singlet", "starts_relaxed": {"by the learned potential": 32, "by DFT, until clearly higher": 1}, "in_PBE0-D3(BJ)": {"bonds_to_the_centre": [{"ligand": "Cp", "count": 2, "binds": "by 5 of its 5 possible donor atoms", "distances_Å": {"Zr–C": [2.502, 2.507, 2.535, 2.536, 2.544]}, "sum_of_those_bonds'_orders": 1.2, "ligand's_intrinsic_charge_e": -0.27}, {"ligand": "Me", "count": 2, "distances_Å": {"Zr–C": 2.268}, "bond_order": 0.82, "relaxed_force_constant_N_per_m": 161, "ligand's_intrinsic_charge_e": -0.38}], "angles_degrees": {"C–Zr–C": [100], "C–Zr–Cp": [105], "Cp–Zr–Cp": [133]}, "centre's_charge_e": {"intrinsic": 1.31, "Bader": 2.1}, "dipole_moment_D": 1.8, "highest_filled_level_eV": -6.81, "orbital_gap_eV": 5.77, "zero_point_energy_kJ_per_mol": 627.3, "entropy_at_298_K_J_per_mol_K": 487, "strongest_harmonic_infrared_bands_[cm⁻¹,km/mol]": [[471, 35], [497, 39], [819, 344], [1044, 47], [3098, 80]], "atoms_Å": "Zr 0.000 0.000 0.000; C -1.224 -0.955 -2.015; C 0.061 -0.595 -2.464; C 0.178 0.805 -2.368; C -1.043 1.310 -1.860; C -1.910 0.219 -1.652; H -1.606 -1.961 -1.935; H 0.828 -1.275 -2.800; H 1.040 1.391 -2.644; H -1.277 2.348 -1.682; H -2.913 0.271 -1.261; C 0.789 2.283 0.673; C 0.276 1.710 1.851; C 1.105 0.627 2.204; C 2.138 0.534 1.253; C 1.941 1.551 0.298; H 0.384 3.136 0.152; H -0.610 2.027 2.379; H 0.955 -0.036 3.043; H 2.927 -0.201 1.244; H 2.570 1.749 -0.556; C 1.049 -2.010 0.072; H 1.237 -2.284 1.116; H 2.010 -2.048 -0.450; H 0.410 -2.781 -0.369; C -1.815 -0.471 1.278; H -2.351 -1.322 0.846; H -2.535 0.347 1.379; H -1.498 -0.750 2.288"}}, {"species": "NH3", "name": "ammonia", "formula": "H3N", "smiles": "N", "spin": "singlet"}, {"species": "ZrCp2Me(NH2)", "name": "amidobis(cyclopentadienyl)(methyl)zirconium", "formula": "C11H15NZr", "spin": "singlet", "starts_relaxed": {"by the learned potential": 32, "by DFT, until clearly higher": 2}, "in_PBE0-D3(BJ)": {"bonds_to_the_centre": [{"ligand": "Cp", "count": 2, "binds": "by 5 of its 5 possible donor atoms", "distances_Å": {"Zr–C": [2.516, 2.522, 2.535, 2.536, 2.538]}, "sum_of_those_bonds'_orders": 1.17, "ligand's_intrinsic_charge_e": -0.3}, {"ligand": "Me", "count": 1, "distances_Å": {"Zr–C": 2.289}, "bond_order": 0.81, "relaxed_force_constant_N_per_m": 155, "ligand's_intrinsic_charge_e": -0.39}, {"ligand": "NH2", "count": 1, "distances_Å": {"Zr–N": 2.057}, "bond_order": 1.06, "relaxed_force_constant_N_per_m": 280, "ligand's_intrinsic_charge_e": -0.31}], "angles_degrees": {"C–Zr–Cp": [103], "C–Zr–N": [99], "Cp–Zr–Cp": [133], "Cp–Zr–N": [106, 107]}, "centre's_charge_e": {"intrinsic": 1.29, "Bader": 2.16}, "dipole_moment_D": 1.71, "highest_filled_level_eV": -6.55, "orbital_gap_eV": 6.13, "zero_point_energy_kJ_per_mol": 604.0, "entropy_at_298_K_J_per_mol_K": 473, "strongest_harmonic_infrared_bands_[cm⁻¹,km/mol]": [[482, 121], [608, 64], [813, 307], [1549, 58], [3100, 56]], "atoms_Å": "Zr 0.000 0.000 0.000; C 1.029 -1.757 1.516; C 2.005 -1.455 0.544; C 2.422 -0.123 0.740; C 1.690 0.407 1.819; C 0.830 -0.607 2.302; H 0.513 -2.696 1.624; H 2.358 -2.126 -0.224; H 3.149 0.411 0.149; H 1.785 1.404 2.220; H 0.144 -0.517 3.131; C -2.403 0.770 0.263; C -1.671 1.361 1.308; C -0.759 2.280 0.738; C -0.945 2.264 -0.658; C -1.948 1.322 -0.954; H -3.166 0.016 0.369; H -1.784 1.150 2.360; H -0.063 2.905 1.276; H -0.387 2.848 -1.373; H -2.300 1.053 -1.938; C -1.241 -1.886 -0.373; H -1.813 -2.232 0.495; H -0.587 -2.706 -0.684; H -1.952 -1.708 -1.185; N 0.879 0.194 -1.849; H 1.763 -0.203 -2.128; H 0.502 0.705 -2.634"}}, {"species": "CH4", "name": "methane", "formula": "CH4", "smiles": "C", "spin": "singlet"}], "run_times": ["search over shapes, conformers and spins, with the learned potential OrbMol-v2, 4 runs (4 to 29 atoms): 11 to 319 s each on 4 vCPUs (AMD EPYC).", "PBE0-D3(BJ) relaxations and vibrations, in the DFT code, 2 runs (28 to 29 atoms): 222 to 359 s each on 16 vCPUs (AMD EPYC).", "single points in four functionals, with PBE0's charges and bond orders, in the DFT code, 3 runs (28 to 33 atoms): 189 to 263 s each on 16 vCPUs (AMD EPYC).", "PBE0-D3(BJ) relaxations and vibrations, in the DFT code, 2 runs (4 to 5 atoms): 7 s each on 4 vCPUs (AMD EPYC).", "single points in four functionals, with PBE0's charges and bond orders, in the DFT code, 2 runs (4 to 5 atoms): 14 to 15 s each on 4 vCPUs (AMD EPYC).", "PBE0 single points without and with spin–orbit coupling, in the DFT code, 2 runs (28 to 29 atoms): 42 to 48 s each on 8 vCPUs (AMD EPYC).", "CCSD(T) in a triple-zeta basis, and MP2 in a quadruple-zeta one, in the DFT code (29 atoms): 64 s on one H200.", "PBE0 single points without and with spin–orbit coupling, in the DFT code, 2 runs (4 to 5 atoms): 3 s each on 4 vCPUs (AMD EPYC).", "CCSD(T) in a triple-zeta basis, and MP2 in a quadruple-zeta one, in the DFT code, 2 runs (4 to 5 atoms): 3 to 5 s each on 4 vCPUs (AMD EPYC).", "CCSD(T) in a triple-zeta basis, and MP2 in a quadruple-zeta one, in the DFT code, 2 runs (28 to 33 atoms): 66 to 110 s each on one H100.", "search for the saddle point, with the learned potential OrbMol-v2 (33 atoms): 1,302 s on 4 vCPUs (AMD EPYC).", "PBE0-D3(BJ) saddle search and vibrations, in the DFT code (33 atoms): 384 s on 16 vCPUs (AMD EPYC).", "PBE0 single points without and with spin–orbit coupling, in the DFT code (33 atoms): 40 s on 16 vCPUs (AMD EPYC)."]}